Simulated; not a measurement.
{"material": "C2/c Pd₅B₂(100) on P2₁3 CoSi(110)", "family": "joints between two conductors", "design": {"substrate": "CoSi", "film": "Pd5B2", "fit": 1}, "method": "One abrupt interface between two stoichiometric slabs in vacuum, at 0 K, with the film strained to the substrate. Indices are on the axes of each space group's standard setting. Each crystal was relaxed beforehand in r²SCAN+rVV10 in VASP. The learned potential PET-MAD ranked its faces and endings, and with D3 chose the arrangement, and but for magnetic metals and some other magnets set the film's thinning and inner displacements and each slab's far face, which DFT holds as they are. r²SCAN+rVV10 in our DFT code (PAW, 480 eV, dipole correction) relaxed up to 6 Å on each side of the interface, and the same atoms of each slab alone, for up to three pairs of endings. The values are those of the pair with the highest work of separation less the cost of its two cuts, which is the potential's less what the bare slabs gain in DFT.", "check_against_measurements": {"summary": "The works were compared with published values for 30 pairs. The 6 pairs of solid elements, whose values rest on estimated surface energies, were 0.27 J/m² off (root mean square), but the 24 of a metal on a carbide, nitride or boride, mostly measured as liquid drops and then raised by 28% (the median by which the solid metals' calculated surface energies exceed their liquids' measured surface tensions), were 1.3 J/m² too high on average, and their differences hardly beat predicting none (1.15 against 1.26 J/m²). The work functions of 41 faces, nearly all of elements, were 0.31 eV off, and 0.11 eV too low on average. Works between other compounds, and the distance, are unchecked. About a fifth of the library was added after this comparison: most of its magnets, ordered alloys and semimetals, every crystal of over 24 atoms, and those with Pr, Nd or a noble gas.", "properties": {"work of separation": {"bar": "missed, with an error in a change of 1.18 J/m², against a bar of 0.45 and 1.44 for predicting no change", "least_change_taken_as_resolved": "1.45 J/m²"}, "contact potential": {"bar": "missed, with an error in a change of 0.41 eV, against a bar of 0.30 and 0.82 for predicting no change", "least_change_taken_as_resolved": "0.45 eV"}}}, "warnings": ["Nothing tests how far the two crystals would react in time, or whether this interface could be grown. Other faces, endings or oxygen contents can give very different values."], "caution": "Some of these results are doubtful; see the notes after them.", "substrate": {"formula": "CoSi", "space_group": "P2_13", "lattice_lengths_A": [4.376, 4.376, 4.376], "face": "(110)", "cells_in_the_ending": 1, "outer_planes_before_relaxing": "Si, CoSi at 0.6 Å, Co₂ at 1.4 Å, CoSi at 2.1 Å", "on_the_relaxed_bare_face": "each element's outermost atom lies at a depth of 0.0 Å for Si and 0.6 Å for Co", "bare_work_function_eV": 5.1}, "film": {"formula": "Pd5B2", "space_group": "C2/c", "lattice_lengths_A": [12.818, 4.963, 5.477], "face": "(100)", "cells_in_the_ending": 1, "outer_planes_before_relaxing": "Pd₂, Pd₂B₂ at 1.3 Å, Pd₂ at 2.7 Å", "on_the_relaxed_bare_face": "each element's outermost atom lies at a depth of 0.0 Å for Pd and 1.3 Å for B", "note": "The lattice lengths are the unstrained crystal's, and the bare levels the strained film's.", "bare_work_function_eV": 4.37}, "fit": "4 cells of Pd₅B₂(100) on 4 of CoSi(110), with [011] along [1-11], in 108.3 Å² and 240 atoms; the film is strained by +4.3% and −4.5% in the plane and +0.7% along its normal", "values": {"work_of_separation_J_per_m2": 3.31, "shortest_distance_across_A": 2.31, "contact_potential_eV": -0.74}, "standard_errors": {"contact_potential_eV": 0.09, "shortest_distance_across_A": 0.09}, "definitions": {"work_of_separation_J_per_m2": "The energy to part the interface into two relaxed slabs, with the film still strained.", "shortest_distance_across_A": "The shortest distance between an atom of the substrate and one of the film.", "contact_potential_eV": "The film's work function less the substrate's, on the bare faces that join.", "standard_errors": "Rough allowances for tied endings, a field in a slab, charge in r²SCAN's bands or a semimetal's gap on the k-mesh. They aren't statistical, and leave out the method's own error."}, "search": ["the learned potential PET-MAD, with D3's dispersion, relaxed 48 placings of 3 pairs of endings, and has a work of separation of 3.56 J/m² for this one", "CoSi ends, before relaxing and in one cell of its face, in Si, CoSi at 0.6 Å, Co₂ at 1.4 Å, CoSi at 2.1 Å", "Pd₅B₂ ends, before relaxing and in one cell of its face, in Pd₂, Pd₂B₂ at 1.3 Å, Pd₂ at 2.7 Å"], "other_endings": ["in the same DFT with Pd₅B₂ ending in Pd₂, Pd₂B₂ at 1.4 Å, Pd₂ at 2.7 Å, which ranks 0.06 J/m² behind: contact potential −0.92 eV and work of separation 3.30 J/m², with a bare work function of 4.18 eV for Pd₅B₂ and B–Co nearest across (its joined cell's furthest atom, of Pd, moved 2.24 Å; less sure, for a rearranged joined cell and the start of a reaction or of mixing)", "in the same DFT with Pd₅B₂ ending in Pd₂B₂, Pd₂ at 1.5 Å, Pd₂ at 2.4 Å, which ranks 0.50 J/m² behind: contact potential −0.20 eV and work of separation 2.81 J/m², with a bare work function of 4.91 eV for Pd₅B₂ and B–Co nearest across (its joined cell's furthest atom, of Pd, moved 1.10 Å)", "another pair of endings ties with the first, in this ranking or in the potential's alone, so its values could have come first"], "bonding": "shortest distance across 2.31 Å (Pd–Si, the film's atom first); contacts within 1.17 times their covalent radii and 0.7 Å of both atoms' shortest: Pd–Si 24.9 per nm² at 2.31–2.86 Å, Pd–Co 20.3 per nm² at 2.54–3.06 Å", "structure": {"cell_A": [[4.376, 6.188, 0.0], [-13.128, 6.188, 0.0], [0.0, 0.0, 38.4]], "symbols": "Si Co Si Co Co Co Si Si Si Co Si Co Co Co Si Si Si Co Si Co Co Co Si Si Si Co Si Co Co Co Si Si Si Co Si Co Co Co Si Si Si Co Si Co Co Co Si Si Si Co Si Co Co Co Si Si Si Co Si Co Co Co Si Si Si Co Si Co Co Co Si Si Si Co Si Co Co Co Si Si Si Co Si Co Co Co Si Si Si Co Si Co Co Co Si Si Si Co Si Co Co Co Si Si Si Co Si Co Co Co Si Si Si Co Si Co Co Co Si Si Si Co Si Co Co Co Si Si Pd Pd B B Pd Pd Pd Pd B B Pd Pd Pd Pd Pd Pd B B Pd Pd Pd Pd B B Pd Pd Pd Pd Pd Pd B B Pd Pd Pd Pd B B Pd Pd Pd Pd Pd Pd B B Pd Pd Pd Pd B B Pd Pd Pd Pd Pd Pd B B Pd Pd Pd Pd B B Pd Pd Pd Pd Pd Pd B B Pd Pd Pd Pd B B Pd Pd Pd Pd Pd Pd B B Pd Pd Pd Pd B B Pd Pd Pd Pd Pd Pd B B Pd Pd Pd Pd B B Pd Pd Pd Pd", "substrate_atoms": 128, "positions_from_the_learned_potential_A": [[-6.1, 6.06, 6.95], [-8.27, 11.71, 7.52], [-7.01, 9.84, 7.51], [-4.86, 9.35, 8.17], [-7.01, 7.71, 8.34], [-10.48, 5.31, 9.08], [-4.78, 7.2, 8.84], [-8.34, 10.84, 9.6], [-6.16, 9.26, 9.96], [-8.29, 8.62, 10.56], [-6.97, 6.78, 10.53], [-4.84, 6.19, 11.2], [-7.03, 10.83, 11.45], [-6.1, 8.39, 12.09], [-4.79, 10.25, 12.08], [-8.34, 7.74, 12.66], [-6.15, 6.19, 13.04], [-8.28, 11.72, 13.61], [-6.97, 9.86, 13.65], [-4.85, 9.27, 14.29], [-7.03, 7.73, 14.51], [-10.47, 5.32, 15.15], [-4.81, 7.12, 15.15], [-8.34, 10.85, 15.74], [-6.11, 9.22, 16.22], [-8.24, 8.62, 16.72], [-6.99, 6.71, 16.86], [-4.89, 6.11, 17.23], [-7.03, 10.83, 17.49], [-5.95, 8.26, 18.3], [-4.99, 10.47, 18.45], [-8.32, 7.74, 18.92], [-1.73, 6.06, 6.95], [-8.27, 5.53, 7.52], [-7.01, 3.65, 7.51], [-4.86, 3.16, 8.17], [-2.63, 7.71, 8.34], [-6.1, 5.31, 9.08], [-0.4, 7.2, 8.84], [-8.34, 4.65, 9.6], [-6.16, 3.07, 9.96], [-3.91, 8.62, 10.56], [-2.6, 6.78, 10.53], [-0.47, 6.19, 11.2], [-7.03, 4.64, 11.45], [-1.72, 8.39, 12.09], [-4.79, 4.06, 12.08], [-3.97, 7.74, 12.66], [-1.78, 6.19, 13.04], [-8.3, 5.53, 13.63], [-6.99, 3.66, 13.63], [-4.85, 3.08, 14.26], [-2.66, 7.72, 14.5], [-6.15, 5.27, 15.13], [-0.38, 7.14, 15.16], [-8.4, 4.64, 15.78], [-6.21, 3.05, 16.11], [-3.93, 8.52, 16.7], [-2.55, 6.72, 16.7], [-0.38, 6.22, 17.31], [-7.13, 4.53, 17.54], [-1.72, 8.31, 18.15], [-4.86, 4.01, 18.06], [-3.84, 7.18, 18.78], [-10.48, 6.06, 6.95], [0.48, 5.53, 7.52], [1.74, 3.65, 7.51], [-9.24, 9.35, 8.17], [-11.38, 7.71, 8.34], [2.65, 5.31, 9.08], [-9.15, 7.2, 8.84], [0.41, 4.65, 9.6], [-10.53, 9.26, 9.96], [0.47, 2.43, 10.56], [-11.35, 6.78, 10.53], [-9.22, 6.19, 11.2], [1.73, 4.64, 11.45], [-10.48, 8.39, 12.09], [-9.16, 10.25, 12.08], [0.41, 1.55, 12.66], [-10.53, 6.19, 13.04], [0.47, 5.53, 13.61], [1.79, 3.68, 13.63], [-9.2, 9.28, 14.27], [-11.39, 7.75, 14.51], [2.67, 5.31, 15.13], [-9.14, 7.16, 15.2], [0.43, 4.67, 15.74], [-10.49, 9.3, 16.13], [0.48, 2.49, 16.7], [-11.33, 6.8, 16.79], [-9.22, 6.27, 17.39], [1.75, 4.63, 17.51], [-10.4, 8.51, 18.2], [-9.13, 10.41, 18.35], [0.51, 1.89, 18.9], [2.65, 6.06, 6.95], [-3.89, 5.53, 7.52], [-2.64, 3.65, 7.51], [-0.49, 3.16, 8.17], [-2.63, 1.53, 8.34], [-1.72, 5.31, 9.08], [-0.4, 1.01, 8.84], [-3.97, 4.65, 9.6], [-1.78, 3.07, 9.96], [-3.91, 2.43, 10.56], [1.78, 6.78, 10.53], [3.91, 6.19, 11.2], [-2.65, 4.64, 11.45], [-1.72, 2.2, 12.09], [-0.41, 4.06, 12.08], [0.41, 7.74, 12.66], [2.6, 6.19, 13.04], [-3.92, 5.53, 13.6], [-2.59, 3.67, 13.63], [-0.45, 3.1, 14.27], [-2.64, 1.55, 14.5], [-1.7, 5.29, 15.12], [-0.39, 0.98, 15.17], [-3.99, 4.63, 15.69], [-1.76, 3.07, 16.14], [-3.91, 2.42, 16.66], [1.83, 6.77, 16.82], [3.97, 6.25, 17.26], [-2.67, 4.63, 17.46], [-1.74, 2.26, 18.25], [-0.48, 4.17, 18.28], [0.4, 7.77, 18.91], [-7.37, 10.48, 31.38], [2.77, 4.55, 31.45], [-9.04, 9.28, 30.93], [-11.26, 6.29, 30.94], [-10.57, 8.1, 30.13], [-0.01, 0.26, 30.14], [-8.99, 10.14, 28.93], [-10.82, 5.56, 28.94], [-10.43, 9.22, 27.66], [-8.13, 11.81, 27.66], [-6.62, 9.25, 27.56], [2.88, 6.04, 27.54], [-10.73, 5.5, 26.27], [-8.91, 10.24, 26.24], [0.1, 0.25, 24.94], [-10.47, 8.1, 25.13], [2.75, 4.9, 24.74], [-7.1, 10.19, 24.81], [-10.53, 5.66, 23.63], [-8.88, 10.1, 23.64], [2.62, 5.87, 22.63], [-6.46, 9.36, 22.62], [-10.61, 6.52, 21.61], [-8.31, 9.52, 21.67], [-8.03, 11.71, 21.67], [-10.04, 9.94, 20.59], [-7.22, 9.81, 19.89], [0.93, 5.45, 19.79], [-0.81, 7.39, 31.38], [-3.79, 7.64, 31.45], [-2.48, 6.19, 30.93], [-4.7, 3.19, 30.94], [-4.01, 5.01, 30.13], [-6.57, 3.35, 30.14], [-2.42, 7.05, 28.93], [-4.25, 2.46, 28.94], [-3.87, 6.13, 27.66], [-1.57, 8.71, 27.66], [-0.05, 6.15, 27.56], [-3.68, 9.14, 27.54], [-4.16, 2.41, 26.27], [-2.35, 7.14, 26.24], [-6.45, 3.44, 25.05], [-3.9, 5.0, 25.08], [-3.69, 8.1, 24.77], [-0.56, 6.98, 24.91], [-3.95, 2.27, 23.59], [-2.18, 7.2, 23.55], [-3.62, 9.32, 22.59], [-0.09, 5.79, 22.41], [-4.0, 3.25, 21.76], [-1.92, 6.34, 21.61], [-1.22, 8.34, 20.97], [-3.98, 6.63, 21.1], [-1.77, 6.08, 19.55], [-3.65, 9.22, 19.85], [-6.28, 5.84, 31.38], [-9.26, 6.1, 31.45], [-7.95, 4.64, 30.93], [-5.79, 7.83, 30.94], [-5.1, 9.65, 30.13], [-7.67, 7.99, 30.14], [-7.89, 5.5, 28.93], [-5.35, 7.1, 28.94], [-9.34, 4.58, 27.66], [-7.04, 7.16, 27.66], [-5.52, 4.61, 27.56], [-9.15, 7.59, 27.54], [-5.26, 7.05, 26.27], [-7.82, 5.59, 26.24], [-7.51, 8.08, 25.05], [-5.0, 9.67, 25.09], [-9.12, 6.59, 24.86], [-5.97, 5.49, 24.76], [-5.11, 7.12, 23.55], [-7.65, 5.77, 23.5], [-9.21, 7.77, 22.42], [-5.42, 4.52, 22.6], [-5.11, 8.36, 21.4], [-7.18, 4.9, 21.56], [-6.94, 7.25, 20.94], [-9.17, 5.14, 21.04], [-6.0, 5.05, 19.85], [-10.97, 6.36, 19.44], [0.28, 2.75, 31.38], [-2.7, 3.0, 31.45], [-1.39, 1.55, 30.93], [0.77, 4.74, 30.94], [1.46, 6.56, 30.13], [-1.1, 4.9, 30.14], [-1.33, 2.41, 28.93], [1.22, 4.01, 28.94], [-2.77, 1.49, 27.66], [-0.47, 4.07, 27.66], [1.04, 1.51, 27.56], [-2.59, 4.5, 27.54], [1.31, 3.95, 26.27], [-1.25, 2.5, 26.24], [-0.97, 4.91, 24.99], [1.53, 6.51, 25.13], [-2.57, 3.41, 24.7], [0.52, 2.28, 24.99], [1.38, 3.68, 23.56], [-1.02, 2.34, 23.46], [-2.59, 4.54, 22.62], [1.23, 1.98, 21.39], [1.19, 4.3, 21.54], [-0.75, 1.25, 21.62], [-0.77, 3.51, 20.63], [-2.81, 1.63, 21.11], [3.46, 6.38, 19.75], [-3.42, 3.94, 19.9]], "relaxed_positions_A": [[-6.1, 6.06, 6.95], [-8.27, 11.71, 7.52], [-7.01, 9.84, 7.51], [-4.86, 9.35, 8.17], [-7.01, 7.71, 8.34], [-10.48, 5.31, 9.08], [-4.78, 7.2, 8.84], [-8.34, 10.84, 9.6], [-6.16, 9.26, 9.96], [-8.29, 8.62, 10.56], [-6.97, 6.78, 10.53], [-4.84, 6.19, 11.2], [-7.03, 10.83, 11.45], [-6.1, 8.39, 12.09], [-4.79, 10.25, 12.08], [-8.34, 7.74, 12.66], [-6.15, 6.19, 13.04], [-8.28, 11.73, 13.62], [-6.98, 9.85, 13.65], [-4.85, 9.27, 14.29], [-7.04, 7.72, 14.54], [-10.48, 5.3, 15.18], [-4.81, 7.13, 15.16], [-8.35, 10.86, 15.75], [-6.12, 9.22, 16.21], [-8.26, 8.62, 16.75], [-7.0, 6.7, 16.84], [-4.9, 6.11, 17.27], [-7.04, 10.81, 17.52], [-5.98, 8.24, 18.3], [-4.97, 10.42, 18.44], [-8.28, 7.72, 18.94], [-1.73, 6.06, 6.95], [-8.27, 5.53, 7.52], [-7.01, 3.65, 7.51], [-4.86, 3.16, 8.17], [-2.63, 7.71, 8.34], [-6.1, 5.31, 9.08], [-0.4, 7.2, 8.84], [-8.34, 4.65, 9.6], [-6.16, 3.07, 9.96], [-3.91, 8.62, 10.56], [-2.6, 6.78, 10.53], [-0.47, 6.19, 11.2], [-7.03, 4.64, 11.45], [-1.72, 8.39, 12.09], [-4.79, 4.06, 12.08], [-3.97, 7.74, 12.66], [-1.78, 6.19, 13.04], [-8.3, 5.53, 13.63], [-6.99, 3.66, 13.64], [-4.84, 3.08, 14.27], [-2.66, 7.72, 14.52], [-6.16, 5.27, 15.16], [-0.39, 7.15, 15.17], [-8.4, 4.64, 15.78], [-6.21, 3.05, 16.11], [-3.95, 8.52, 16.75], [-2.56, 6.73, 16.71], [-0.39, 6.23, 17.34], [-7.15, 4.52, 17.57], [-1.74, 8.33, 18.18], [-4.88, 4.01, 18.08], [-3.87, 7.2, 18.82], [-10.48, 6.06, 6.95], [0.48, 5.53, 7.52], [1.74, 3.65, 7.51], [-9.24, 9.35, 8.17], [-11.38, 7.71, 8.34], [2.65, 5.31, 9.08], [-9.15, 7.2, 8.84], [0.41, 4.65, 9.6], [-10.53, 9.26, 9.96], [0.47, 2.43, 10.56], [-11.35, 6.78, 10.53], [-9.22, 6.19, 11.2], [1.73, 4.64, 11.45], [-10.48, 8.39, 12.09], [-9.16, 10.25, 12.08], [0.41, 1.55, 12.66], [-10.53, 6.19, 13.04], [0.47, 5.54, 13.62], [1.78, 3.68, 13.65], [-9.2, 9.28, 14.28], [-11.39, 7.75, 14.54], [2.67, 5.3, 15.16], [-9.16, 7.16, 15.21], [0.43, 4.67, 15.76], [-10.49, 9.29, 16.15], [0.48, 2.49, 16.76], [-11.33, 6.8, 16.8], [-9.21, 6.26, 17.42], [1.75, 4.62, 17.56], [-10.39, 8.51, 18.24], [-9.13, 10.41, 18.39], [0.52, 1.92, 18.94], [2.65, 6.06, 6.95], [-3.89, 5.53, 7.52], [-2.64, 3.65, 7.51], [-0.49, 3.16, 8.17], [-2.63, 1.53, 8.34], [-1.72, 5.31, 9.08], [-0.4, 1.01, 8.84], [-3.97, 4.65, 9.6], [-1.78, 3.07, 9.96], [-3.91, 2.43, 10.56], [1.78, 6.78, 10.53], [3.91, 6.19, 11.2], [-2.65, 4.64, 11.45], [-1.72, 2.2, 12.09], [-0.41, 4.06, 12.08], [0.41, 7.74, 12.66], [2.6, 6.19, 13.04], [-3.92, 5.54, 13.61], [-2.6, 3.67, 13.63], [-0.44, 3.1, 14.28], [-2.64, 1.55, 14.53], [-1.71, 5.28, 15.15], [-0.39, 0.98, 15.18], [-3.99, 4.63, 15.7], [-1.76, 3.08, 16.14], [-3.89, 2.42, 16.7], [1.83, 6.77, 16.82], [3.97, 6.27, 17.3], [-2.69, 4.61, 17.49], [-1.73, 2.28, 18.27], [-0.5, 4.2, 18.33], [0.39, 7.8, 18.94], [-7.35, 10.47, 31.42], [2.79, 4.54, 31.5], [-9.02, 9.27, 30.97], [-11.24, 6.28, 30.99], [-10.55, 8.1, 30.17], [0.01, 0.25, 30.19], [-8.96, 10.13, 28.97], [-10.79, 5.55, 28.99], [-10.41, 9.22, 27.7], [-8.11, 11.8, 27.7], [-6.6, 9.24, 27.61], [2.9, 6.04, 27.59], [-10.7, 5.49, 26.32], [-8.89, 10.23, 26.29], [0.11, 0.25, 25.02], [-10.45, 8.09, 25.18], [2.76, 4.92, 24.75], [-7.08, 10.18, 24.84], [-10.53, 5.66, 23.66], [-8.86, 10.12, 23.68], [2.62, 5.86, 22.67], [-6.47, 9.36, 22.64], [-10.62, 6.54, 21.62], [-8.32, 9.48, 21.67], [-8.02, 11.7, 21.68], [-10.05, 9.96, 20.63], [-7.2, 9.79, 19.92], [0.9, 5.52, 19.83], [-0.79, 7.38, 31.42], [-3.77, 7.63, 31.5], [-2.46, 6.18, 30.97], [-4.68, 3.19, 30.99], [-3.98, 5.0, 30.17], [-6.55, 3.34, 30.19], [-2.4, 7.04, 28.97], [-4.23, 2.45, 28.99], [-3.85, 6.12, 27.7], [-1.55, 8.7, 27.7], [-0.03, 6.15, 27.61], [-3.66, 9.13, 27.59], [-4.14, 2.4, 26.32], [-2.32, 7.13, 26.29], [-6.43, 3.45, 25.1], [-3.88, 5.0, 25.12], [-3.68, 8.12, 24.81], [-0.54, 6.96, 24.88], [-3.98, 2.31, 23.64], [-2.19, 7.24, 23.57], [-3.64, 9.37, 22.64], [-0.09, 5.83, 22.53], [-3.99, 3.29, 21.79], [-1.89, 6.35, 21.64], [-1.2, 8.34, 20.99], [-3.97, 6.62, 21.15], [-1.81, 6.09, 19.57], [-3.62, 9.23, 19.9], [-6.26, 5.83, 31.42], [-9.24, 6.09, 31.5], [-7.93, 4.63, 30.97], [-5.77, 7.83, 30.99], [-5.08, 9.64, 30.17], [-7.65, 7.98, 30.19], [-7.87, 5.49, 28.97], [-5.32, 7.1, 28.99], [-9.32, 4.57, 27.7], [-7.02, 7.16, 27.7], [-5.5, 4.6, 27.61], [-9.13, 7.58, 27.59], [-5.23, 7.04, 26.32], [-7.79, 5.59, 26.29], [-7.49, 8.09, 25.11], [-4.98, 9.68, 25.13], [-9.1, 6.58, 24.9], [-5.94, 5.49, 24.76], [-5.11, 7.15, 23.59], [-7.65, 5.8, 23.54], [-9.25, 7.78, 22.5], [-5.44, 4.55, 22.62], [-5.09, 8.34, 21.47], [-7.18, 4.9, 21.56], [-7.0, 7.22, 21.0], [-9.19, 5.16, 21.06], [-5.96, 5.1, 19.86], [-11.01, 6.34, 19.44], [0.31, 2.74, 31.42], [-2.68, 2.99, 31.5], [-1.36, 1.54, 30.97], [0.79, 4.73, 30.99], [1.49, 6.55, 30.17], [-1.08, 4.89, 30.19], [-1.31, 2.4, 28.97], [1.24, 4.0, 28.99], [-2.75, 1.48, 27.7], [-0.45, 4.06, 27.7], [1.06, 1.51, 27.61], [-2.57, 4.49, 27.59], [1.33, 3.95, 26.32], [-1.23, 2.49, 26.29], [-0.96, 4.92, 25.07], [1.55, 6.52, 25.16], [-2.54, 3.43, 24.72], [0.54, 2.28, 25.02], [1.38, 3.66, 23.59], [-1.04, 2.32, 23.52], [-2.6, 4.55, 22.66], [1.24, 1.98, 21.4], [1.18, 4.36, 21.59], [-0.74, 1.25, 21.67], [-0.75, 3.56, 20.7], [-2.79, 1.65, 21.18], [3.45, 6.41, 19.79], [-3.41, 3.91, 19.9]], "largest_force_eV_per_A": 0.017}, "notes_on_the_results": {"warnings": ["The joined cell has rearranged, moving an atom of Pd in Pd₅B₂ by 2.3 Å, and another search could end elsewhere.", "The crystals have begun to react or mix, and the values include that. These atoms have lost at least half of their shortest bonds to their own crystal, and are bonded to the other: 7 Pd of Pd₅B₂ (from B to Si)."]}, "run_times": ["structure search with the learned potential PET-MAD and D3 (240 atoms): 952 s on 16 vCPUs (AMD EPYC).", "r²SCAN+rVV10 relaxation of a slab in our DFT code, 7 runs (112 to 240 atoms): 145 to 1,541 s each on 16 vCPUs (Intel Xeon).", "r²SCAN+rVV10 single point of a slab in our DFT code, 7 runs (112 to 240 atoms): 120 to 770 s each on 16 vCPUs (Intel Xeon)."]}